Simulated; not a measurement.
{"formula": "HgSe", "space_group": "P3_221", "property": "lattice thermal conductivity", "of": {"temperature_K": 600}, "method": {"name": "the phonons' Boltzmann equation with three-phonon, four-phonon and isotope scattering, and wave-like tunnelling between branches, on forces from r²SCAN+rVV10", "program": "The DFT code, phono3py 4.13 and FourPhonon 1.3, with our own scripts for the force constants", "known_error": "In our tests near 300 K, some in PBEsol, crystals that were too anharmonic for this method or had imaginary modes came out at 0.3 to 4 times the measured value."}, "notes": ["Wavevectors q are in the reciprocal axes of the conventional cell.", "The values leave out spin–orbit coupling.", "The remaining notes are on the crystal's structure and ground state.", "Without spin–orbit coupling, a narrow gap in r²SCAN+rVV10 of a compound of Sb, Te, Hg or Tl can be too wide as well as too narrow."], "caution": "Some of these results are doubtful; see the notes after them.", "values": {"conductivity_W_per_m_K": null}, "structure": {"cell": {"a": 4.299, "c": 9.793}, "sites": [["Hg", "3a", 0.3041, 0, "2/3"], ["Se", "3b", 0.4857, 0, "1/6"]], "relaxed_in": "r²SCAN+rVV10", "starting_structure": "a calculated one from the Materials Project"}, "ground_state": {"method": "r²SCAN+rVV10", "program": "dft", "energy_above_hull_meV_per_atom": 0, "magnetic_order": "none"}, "notes_on_the_results": {"notes": ["The conductivity isn't settled, since in displacements as large as thermal motion's at 600 K the cubic forces are 30.2% of the harmonic ones, and we trust force constants of the lattice at rest only up to 30%. The fitted force constants give no imaginary phonon.", "Its phonons' widths are on average 10.9% of their frequencies, where we trust this perturbation theory only up to 8%. Without four-phonon scattering, whose calculated rates are unsure once they are so high, the mean width would be 5.4%. Much of the heat would pass by tunnelling between modes, which this method overestimates in a crystal of weakly bound layers, chains or molecules. The solution itself came to 0.36 W/(m K), as a mean over directions. That and the figures below may be far off, and count as no values. In our tests, crystals that were too anharmonic mostly came out at 0.4 to 0.9 times their measured conductivities, but CuI at 4 times. The force constants were fitted to the forces in 186 randomly displaced supercells, with Born charges found by perturbation theory with r²SCAN.", "By direction, the solution came to 0.32 W/(m K) in the plane of a and b, and 0.45 along c. The lowest isn't settled, since much of it is tunnelling between modes, which this method overestimates across weakly bound layers or chains.", "The heat capacity is 1.57 MJ/(m³ K). In displacements as large as classical thermal motion's, the cubic forces are 30% of the harmonic ones. The strongest bonds set that figure, which says little of a loosely held atom. Over all the modes, most of which carry little heat, the phonons' widths are on average 10.9% of their frequencies, and would be 5.4% without four-phonon scattering. Four-phonon collisions make 37% of the scattering of those that carry the heat.", "Half of the heat is carried by phonons below 21 cm⁻¹, and nine tenths below 85, in a spectrum that reaches 232 and whose widest gap runs from 112 to 147. Half is carried by free paths of over 4.8 nm, in modes that hold 1.3% of the heat capacity. Half is carried by phonons that are faster than 1.1 km/s, and half by those that live longer than 4.1 ps. These medians follow whichever modes still carry the heat, so more scattering can raise them.", "By frequency, in steps of 20 cm⁻¹ from zero, the shares of the heat are 48, 25, 13, 3, 3, 1, 0, 1 and 3%, with 2% above 180. By branch, counted from the lowest at each wavevector, the first 6 carry 29, 27, 13, 3, 2 and 2%, and the other 12 together 25%.", "These are the 8 modes with the largest shares of the heat on this mesh of 2,023 wavevectors, each with its number of equivalent wavevectors, its frequency, speed and lifetime, and their joint share: branch 3 at q = (1/17, 0, 0), ×6, 12 cm⁻¹, 2.4 km/s, 9.5 ps, 3.3%; branch 2 at q = (1/17, 0, 1/7), ×6, 9 cm⁻¹, 1.4 km/s, 30 ps, 3.1%; branch 2 at q = (1/17, 0, 0), ×6, 7 cm⁻¹, 1.6 km/s, 19 ps, 3.1%; branch 1 at q = (1/17, 0, 0), ×6, 7 cm⁻¹, 1.5 km/s, 18 ps, 2.7%; branch 1 at q = (0, 1/17, 1/7), ×6, 8 cm⁻¹, 1.4 km/s, 20 ps, 2.2%; branch 2 at q = (1/17, 1/17, 1/7), ×12, 13 cm⁻¹, 1.6 km/s, 9.9 ps, 2.1%; branch 1 at q = (1/17, 1/17, 1/7), ×12, 12 cm⁻¹, 1.6 km/s, 9.8 ps, 2.0%; branch 3 at q = (0, 1/17, 1/7), ×6, 15 cm⁻¹, 2.1 km/s, 6.2 ps, 1.5%. The modes nearest Γ also stand for the longer waves that the mesh misses, so their shares, and those of the lowest frequencies, depend on the mesh. The four-phonon rates are sampled at random, so the lifetime and share of a mode that is scattered mostly that way can be far off.", "It would be 46% higher without four-phonon scattering, the same with one isotope of each element, and the same by relaxation times. Tunnelling between modes gives 37% of it, or 0.14 W/(m K), which is left out of the shares of the heat above. Our own correction for the longest sound waves, which phono3py's mesh samples poorly, gives 6% of the conductivity. In grains of 100 nm, whose walls scatter every phonon, it is 0.34 W/(m K), or 94% as much. Of the heat in those grains, tunnelling aside, half is carried below 23 cm⁻¹ and nine tenths below 89, and the lowest three branches carry 66%. Tunnelling isn't calculated again for the mean values without four-phonon scattering, with one isotope of each element and in grains, but is held at 0.14 W/(m K).", "By the fitted force constants, the lowest optical mode at Γ is 30 cm⁻¹, moving the atoms mostly perpendicular to c, with 83% of its kinetic energy on Hg and 17% on Se; and the lowest mode of the waves that double the cell, at A, is 20 cm⁻¹, moving the atoms mostly perpendicular to c, with 79% of its kinetic energy on Hg and 21% on Se. Under 40 cm⁻¹ the fit can be off by tens of cm⁻¹, and can hide a weak instability.", "At 600 K its phonons are strongly damped. Heat then also shifts their frequencies, which is left out, and can change the value by a third or more.", "A separate calculation of its harmonic spectrum, by frozen waves, found no imaginary mode at its own wavevectors."]}, "run_times": {"this_property": ["Drawing of randomly displaced supercells: 1 s on 4 vCPUs (AMD EPYC).", "r²SCAN+rVV10 single point, 94 runs: from 7 s (30 atoms, 8 k-points) to 35 s (30 atoms, 36 k-points) on 16 vCPUs, summing to 22 min.", "r²SCAN+rVV10 single point, 96 runs: from 18 s (18 atoms, 16 k-points) to 39 s (24 atoms, 12 k-points) on 4 vCPUs (AMD EPYC), summing to 45 min.", "r²SCAN DFPT permittivity and Born charges with their ground state (6 atoms, 196 k-points, further k-points of its own for the field's response): 83 s on 4 vCPUs (Intel Xeon 6975P-C).", "phono3py and FourPhonon, phonon Boltzmann transport with three-phonon scattering and randomly sampled four-phonon processes, after a fit of force constants to given forces (6 atoms, 2,023 three-phonon q-points): 4.0 min on 16 vCPUs (AMD EPYC).", "Together these used 9.9 vCPU-hours."]}}